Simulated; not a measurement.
{"formula": "Cu3Ag3Zn2", "space_group": "Pm", "property": "relaxed structure and formation energy", "method": {"name": "r²SCAN", "program": "dft", "known_error": "On alloys and other crystals with few anions or none in our tests, it missed measured formation enthalpies by 0.05 eV per atom and volumes by 1.5% on average. Its competing phases and elements may have used any of our builds. Put on one zero, their energies agreed within 0.13 meV per atom in nine of ten, but about one magnetic run in fifty ended in another state."}, "notes": ["A learned potential took the relaxation's first steps, and DFT finished it. No distortion of lower symmetry was looked for, except any that an order of spins or orbitals brings, so the crystal may be unstable against one.", "The hull is built from a list of measured and predicted phases of these elements, in the same method. Most of those were relaxed by a learned potential and then loosely by DFT, which in a few left the potential's cell as it was.", "In our tests the cohesive energies of 22 transition metals missed by 0.4 eV per atom on average, and a compound carries its elements' errors in proportion.", "The states at the Fermi level are averaged over about 0.1 eV.", "A label such as Cu1 counts that element's sites, in the structure's order.", "The formation energy is relative to fcc Cu, fcc Ag and hcp Zn.", "Our list of phases has no other structure of this formula, so none was compared."], "values": {"formation_energy_eV_per_atom": 0.032, "energy_above_hull_meV_per_atom": 92, "cohesive_energy_eV_per_atom": 2.87, "band_gap_eV": 0.0, "states_at_fermi_level_per_eV_per_atom": 0.26, "unenhanced_sommerfeld_coefficient_mJ_per_K2_per_mol_of_atoms": 0.6, "density_g_per_cm3": 9.42, "volume_Å3_per_atom": 14.22, "magnetic_order": "none", "dimensions_of_bonding": 3, "is_polar": true, "nearest_neighbours_Å": {"Cu–Zn": 2.58, "Ag–Zn": 2.62}, "neighbours": {"Cu1 and Cu3": "6 Ag at 2.64 to 2.77 Å, 2 Cu at 2.65 to 2.75 Å and 4 Zn at 2.58 to 2.96 Å [anticuboctahedron]", "Cu2": "4 Zn (1 at 2.63, 2 at 2.66 and 1 at 2.78 Å), 4 Cu (2 at 2.65, 1 at 2.67 and 1 at 2.75 Å) and 4 Ag (1 at 2.75, 2 at 2.77 and 1 at 2.79 Å) [anticuboctahedron]", "Ag1 and Ag3": "4 Zn at 2.62 to 2.81 Å, 6 Cu at 2.64 to 2.79 Å and 2 Ag at 2.76 to 2.78 Å [anticuboctahedron]", "Ag2": "4 Zn (1 at 2.66, 2 at 2.70 and 1 at 2.75 Å), 4 Cu (3 at 2.69 and 1 at 2.74 Å) and 4 Ag (1 at 2.76, 2 at 2.77 and 1 at 2.78 Å) [anticuboctahedron]", "Zn1 and Zn2": "6 Ag at 2.62 to 2.81 Å and 6 Cu at 2.58 to 2.96 Å [anticuboctahedron]"}, "shortest_distances_of_other_pairs_Å": {"Zn–Zn": 3.76}, "lowest_mixture_of_other_formulas": [{"formula": "Ag", "share_of_atoms": 0.375}, {"formula": "Cu3Zn", "space_group": "Pm-3m", "share_of_atoms": 0.368, "formation_energy_eV_per_atom": -0.076, "structure_is_by_analogy": true}, {"formula": "Cu5Zn8", "space_group": "I-43m", "share_of_atoms": 0.257, "formation_energy_eV_per_atom": -0.126, "structure_is_from": "the Materials Project"}], "energy_above_that_mixture_meV_per_atom": 92}, "structure": {"cell": {"a": 5.402, "b": 4.418, "c": 5.424, "beta": 118.5}, "sites": [["Cu", "1a", 0, 0, 0], ["Cu", "1a", -0.0015, 0, 0.4918], ["Cu", "1b", 0.3048, 0.5, 0.6476], ["Ag", "1a", 0.5029, 0, 0.9799], ["Ag", "1b", 0.3234, 0.5, 0.1615], ["Ag", "1b", 0.8186, 0.5, 0.6699], ["Zn", "1a", 0.4826, 0, 0.4873], ["Zn", "1b", 0.8409, 0.5, 0.1804]], "relaxed_in": "r²SCAN", "before_relaxation": {"source": "a calculated one from the Open Quantum Materials Database", "space_group": "Pm", "cell": {"a": 5.51, "b": 4.451, "c": 5.521, "beta": 119.39}, "sites": [["Cu", "1a", 0, 0, 0], ["Cu", "1a", 0.0103, 0, 0.4912], ["Cu", "1b", 0.3254, 0.5, 0.654], ["Ag", "1a", 0.5051, 0, 0.987], ["Ag", "1b", 0.3294, 0.5, 0.167], ["Ag", "1b", 0.8372, 0.5, 0.6625], ["Zn", "1a", 0.4953, 0, 0.4983], ["Zn", "1b", 0.8449, 0.5, 0.1706]]}}, "notes_on_the_results": {"notes": ["No lower state came from starting with parallel spins."]}, "run_times": {"relaxation_and_ground_state": ["The learned potential PET-MAD, first guess at the structure, which DFT may not use (8 atoms): 21 s on 4 vCPUs (AMD EPYC).", "r²SCAN single point, 4 runs (8 atoms): from 11 s (288 k-points, light settings) to 29 s (288 k-points, spin-polarised, light settings) on 4 vCPUs (AMD EPYC), summing to 75 s.", "r²SCAN single point (8 atoms, 810 k-points): 15 s on 16 vCPUs (AMD EPYC).", "r²SCAN relaxation, 2 runs (8 atoms, 6 steps): 19 s (320 k-points) and 42 s (810 k-points) on 16 vCPUs.", "r²SCAN single point with band energies (8 atoms, 360 k-points, bands at 542 k-points): 27 s on 16 vCPUs (Intel Xeon).", "Together these used 34 vCPU-minutes."]}}